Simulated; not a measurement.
{"formula": "TiMn3Pt12", "space_group": "P4/mmm", "property": "magnetocrystalline anisotropy and orbital moments", "method": {"name": "r²SCAN with spin–orbit coupling, in the projected form, by second variation, summed by tetrahedra", "program": "dft", "known_error": "On 20 ferromagnetic metals in our tests, given their measured structures and orders, it had the measured easy direction for 16 and the anisotropy constant within a factor of two for 10, but another order can reverse its sign. r²SCAN has no unique form for spins that can tilt. On 60 random magnets with small cells, in the DFT code but with smearing, older PAW data and coarser k-meshes, the spin–orbit part in its multicollinear form, which we trust less, differed from the projected form's by a median of 21%, and had the other sign for 6. In the projected form, second variation came within 10% of self-consistent runs for 56 of the 58 of those that had both."}, "notes": ["With so heavy an element, second variation can be a third off a self-consistent result.", "The anisotropy is for 0 K, and includes the dipolar energy. We haven't tested the orbital moments against measurements.", "An element's sites are numbered as they come in the structure.", "The remaining notes are on the crystal's structure and ground state.", "r²SCAN can give a metal moments that are too large, or that the real one lacks, and can choose the wrong order."], "structure": {"cell": {"a": 3.914, "c": 15.642}, "sites": [["Ti", "1a", 0, 0, 0], ["Mn", "1b", 0, 0, 0.5], ["Mn", "2g", 0, 0, 0.252], ["Pt", "1c", 0.5, 0.5, 0], ["Pt", "1d", 0.5, 0.5, 0.5], ["Pt", "2h", 0.5, 0.5, 0.2493], ["Pt", "4i", 0, 0.5, 0.1231], ["Pt", "4i", 0, 0.5, 0.3752]], "relaxed_in": "r²SCAN", "starting_structure": "a calculated one from the Alexandria database"}, "values": {"anisotropy_constant_MJ_per_m3": -0.21, "anisotropy_energy_meV_per_magnetic_atom": -0.1, "easy_plane_at_right_angles_to": "c", "direction_is_clear_of_the_k_point_error": true, "field_that_turns_it_out_of_the_plane_T": 0.77, "spin_magnetisation_T": 0.68, "orbital_moments_μB": {"spins along c": {"Ti": 0.002, "Mn1": 0.022, "Mn2": 0.023, "Pt1": 0.01, "Pt2": 0.037, "Pt3": 0.017, "Pt4": 0.011, "Pt5": 0.019}, "spins along a": {"Ti": 0.004, "Mn1": 0.021, "Mn2": 0.024, "Pt1": 0.008, "Pt2": 0.035, "Pt3": 0.001, "Pt4": 0.01, "Pt5": 0.023}}}, "ground_state": {"method": "r²SCAN", "program": "dft", "energy_above_hull_meV_per_atom": 3, "magnetic_order": "ferromagnetic"}, "notes_on_the_results": {"notes": ["Spin–orbit coupling is added to the collinear state by second variation. In r²SCAN the spin moments within atomic spheres are Ti −0.04, Mn1 4.06, Mn2 4.11, Pt1 0.03, Pt2 0.26, Pt3 0.15, Pt4 0.09, Pt5 0.22 μB.", "The spins lie in the plane at right angles to c. Along c they cost 0.104 meV per magnetic atom more, so K = −0.209 MJ/m³, to within about 0.088 from the k-points and how they are summed.", "In meV per magnetic atom, the energy along a less that along c is made of −0.117 from spin–orbit coupling in second variation with smearing, +0.043 from removing the smearing and −0.030 from the dipolar fields between the atoms (without a sample's shape). Half the change in each element's spin–orbit energy is Ti +0.000, Mn +0.062, Pt −0.212. That splits what two elements cause together equally between them, and would add up to the first part if second order were exact.", "Orbital moments are means over a site's atoms, projected on orthogonalised (Löwdin) atomic orbitals, in second variation, and positive where parallel to the atom's spin.", "As a magnet it has no easy axis, and so no magnetic hardness.", "The dipolar part is summed over the spin density of the run without spin–orbit coupling. It leaves out each atom's field on itself, taking an atom to be all the points that lie nearest to it.", "In its projected form, r²SCAN sees the spin density only along the direction that is being tested, so a tilt of the spins away from that direction has no exchange field.", "The finest k-mesh has 5,400 points. The directions' energies are summed on it by tetrahedra, which have no smearing but converge more slowly with the k-mesh. The density, the spin and orbital moments and the elements' shares have a Gaussian smearing of 0.1 eV. The PAW data and the cutoff, of 627 eV, are the defaults of the DFT code."]}, "run_times": {"this_property": ["r²SCAN single point (16 atoms, 200 k-points, spin-polarised): 37 s on 8 vCPUs (Intel Xeon).", "NumPy and SciPy, dipolar sum over the spin density: 9 s on 8 vCPUs (Intel Xeon).", "r²SCAN single point with force-theorem magnetic anisotropy, continued from the converged state, 2 runs (16 atoms, 200 k-points, spin-polarised): 6.6 min (1,600-point k-mesh for the non-self-consistent bands) and 11 min (5,400-point k-mesh for the non-self-consistent bands) on 8 vCPUs (Intel Xeon).", "Together these used 2.5 vCPU-hours."]}}